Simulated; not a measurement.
{"formula": "AgI2", "space_group": "P-1", "property": "band gap", "method": {"name": "HSE06, without phonons or spin–orbit coupling, but for the values that name the coupling", "program": "dft", "known_error": "In our tests on 80 compounds of Cu or Ag, HSE06 missed the measured gap by 0.35 eV on average, and was usually too narrow."}, "notes": ["HSE06's band edges were sought on its k-mesh, at points where the ground state's bands lie at or near their edges, and where its own levels pointed to a narrower gap. So a place that symmetry doesn't fix is usually taken from those bands, and is only rough.", "The change that spin–orbit coupling makes to the gap is from HSE06 made self-consistent with it.", "Coordinates of k are in the reciprocal axes of the conventional cell."], "structure": {"cell": {"a": 4.574, "b": 5.346, "c": 9.126, "alpha": 100.61, "beta": 101.2, "gamma": 98.26}, "sites": [["Ag", "2i", 0.212, -0.0012, 0.1376], ["I", "2i", 0.2233, 0.6728, 0.8509], ["I", "2i", 0.2899, 0.7871, 0.3999]], "relaxed_in": "r²SCAN+rVV10", "starting_structure": "a calculated one from the Alexandria database"}, "values": {"band_gap_eV": 1.5, "gap_type": "indirect", "valence_top_at": "zone-boundary point k = (0, 0.5, −0.5)", "conduction_bottom_at": "zone-boundary point k = (0.5, 0, −0.5)", "least_direct_gap_eV": 1.57, "least_direct_gap_at": "near k = (0.08, 0.13, 0.14)", "band_gap_with_spin_orbit_eV": 1.41, "least_direct_gap_with_spin_orbit_eV": 1.45}, "ground_state": {"method": "r²SCAN+rVV10", "program": "dft", "energy_above_hull_meV_per_atom": 10, "band_gap_eV": 1.0, "band_gap_with_spin_orbit_eV": 0.94, "magnetic_order": "none"}, "run_times": {"this_property": ["HSE06 single point with band energies, 2 runs (6 atoms): 9 s (18 k-points, bands at 2 k-points) and 26 s (84 k-points, bands at 11 k-points) on 16 vCPUs (AMD EPYC).", "HSE06+SOC single point with band energies (6 atoms, 18 k-points, bands at 2 k-points): 50 s on 16 vCPUs (AMD EPYC).", "Together these used 23 vCPU-minutes."]}}